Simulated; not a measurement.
{"formula": "CuBSe2", "space_group": "I-42d", "property": "point defect", "of": {"defect": "Cu vacancy"}, "method": {"name": "r²SCAN supercell at one k-point, searched from several starting structures in PBEsol, corrected for its size, and set against HSE06's band edges", "program": "VASP 6.6.1, with our DFT code for the band edges and the permittivity, and pydefect 0.10.1 for the correction", "known_error": "This sort of defect wasn't checked systematically, but donors' levels deeper than 0.1 eV were 0.4 eV from measured ones on average, and anion vacancies' 0.6 eV; formation energies were 0.5 eV off for Schottky and Frenkel pairs, nearly all in halides, and a like calculation of neutral oxygen vacancies was 0.8 eV off."}, "notes": ["Charges from +1 to −1 were calculated, in a supercell of 48 atoms whose images lie 9.7 Å apart. There, at one mean-value k-point, away from Γ, VASP relaxed six defect structures with PBEsol, and then, with r²SCAN, the best at each charge that the defect held. A relaxation stops, often at its first step in the second functional, once it is predicted to gain under 4 meV more in the first or 8 meV in the second, and that gain is counted. One that runs out of steps may have up to 50 meV left. The size correction (after Kumagai and Oba) uses a static permittivity of 9.9.", "The remaining notes are on the crystal's structure and ground state.", "r²SCAN puts Cu's and Ag's filled d levels too high, so such a compound's gap is typically 0.6 to 1.1 eV too narrow, and can close."], "caution": "Some of these results are doubtful; see the notes after them.", "structure": {"cell": {"a": 5.287, "c": 9.67}, "sites": [["Cu", "4a", 0, 0, 0], ["B", "4b", 0, 0, 0.5], ["Se", "8d", 0.2963, 0.25, 0.125]], "relaxed_in": "r²SCAN", "starting_structure": "a calculated one from the Materials Project"}, "values": {"host_band_gap_eV": 2.39, "stable_charges": [0, -1], "transition_levels": [{"charges": "0/-1", "above_valence_band_eV": 0.07, "below_conduction_band_eV": 2.33, "kind": "shallow acceptor"}], "formation_energy_with_fermi_level_at_valence_band_top_eV": {"0": 0.25, "-1": 0.32}, "formation_energy_with_fermi_level_in_mid_gap_eV": -0.88, "growth_for_these_energies": {"favours_the_defect": "most", "chemical_potentials_from_elements_at_0_K_eV": {"Cu": -0.33}, "in_equilibrium_with": ["the phases into which the crystal would decompose, in its place", "solid BSe₂ from the Materials Project"]}, "opposite_growth": {"chemical_potentials_from_elements_at_0_K_eV": {"Cu": -0.13}, "in_equilibrium_with": ["the phases into which the crystal would decompose, in its place", "solid Cu₃BSe₄ from Alexandria", "solid B₇Se₃ from our own calculations"], "adds_to_formation_energy_eV": 0.2}}, "ground_state": {"method": "r²SCAN", "program": "our DFT code", "energy_above_hull_meV_per_atom": 42, "magnetic_order": "none"}, "notes_on_the_results": {"notes": ["Aligned by the mean electrostatic potential, HSE06's valence-band top lies 0.58 eV below r²SCAN's, and its conduction-band bottom 0.10 eV above r²SCAN's, whose gap is 1.72 eV with the supercell's settings. Unless it is said below, a deep level stays put while those edges move, so its depth changes by that edge's shift.", "The level (0/−1) is shallow: no deeper state of its hole was found by a search that began in PBEsol, and a hydrogen-like model with a calculated band mass of 0.47 free-electron masses binds it by roughly 0.065 eV.", "At a charge of −1, its 4 nearest Se (at first 2.38 Å away) move about 0.1 Å inwards.", "These energies put the crystal 42 meV per atom above its competing phases of other formulas, so it is taken as level with them, which narrows the chemical potentials' range or fixes them.", "With the Fermi level less than 2.08 eV below the conduction-band bottom its energy is below zero, so it would form until it had pushed the Fermi level back."]}, "run_times": {"this_property": ["Our DFT code, r²SCAN single point (8 atoms, 75 k-points): 4 s on 4 vCPUs (AMD EPYC).", "Our DFT code, HSE06 single point with band energies (8 atoms, 75 k-points, bands at 2 k-points): 17 s on 16 vCPUs (AMD EPYC).", "Our DFT code, r²SCAN single point with band energies (8 atoms, 147 k-points, bands at 4 k-points): 13 s on 4 vCPUs (AMD EPYC).", "Our DFT code, r²SCAN DFPT Γ-point phonons, permittivity and Born charges with their ground state (8 atoms, 5×5×5 k-mesh, 5×5×5 k-mesh for the density and further k-points of its own for the field's response): 31 s on 16 vCPUs (Intel Xeon).", "pydefect, finite-size charge corrections, 5 runs: 2 s each on 4 vCPUs (Intel Xeon), summing to 10 s.", "Its runs, timed or not, include those on the perfect crystal, and any on an element, but not those behind its hull of competing phases."]}}